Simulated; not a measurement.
{"material": "amorphous Sb₁₄Te₈₆", "family": "selector and phase-change alloys", "design": {"base": "Te", "second": "Sb", "second_percent": 14, "third": null, "third_percent": 0, "fourth": null, "fourth_percent": 0}, "nominal_atomic_percent": {"Sb": 14.0, "Te": 86.0}, "method": "One cell of this glass. A learned potential (a NEP) made a melt of about 100 atoms at 1400 K. The DFT code then cooled it on r²SCAN+rVV10's own forces, from 1200 to 300 K at 14 K/ps under 0.3 GPa, at Γ, with large-core PAW datasets, a cutoff of 300 eV, a smearing of 0.15 eV, steps of 12 fs and a loose convergence of the electrons. It then relaxed the atoms and the volume at 0 K, with its usual datasets. One cell's values scatter about the glass's. The load was chosen to bring six trial glasses near their measured densities when a learned potential cooled them. So fast a quench leaves more disorder than a real glass has, and the composition may really crystallise or unmix. The DFT code calculated the cells in r²SCAN+rVV10 at Γ, without spin. A cell counts as relaxed if no force is over 0.15 eV/Å. A learned potential proposes how the ions follow a strain or a field, and directions in which it slides are pinned. That can leave one cell's modulus a fifth too high. The moduli are Voigt's averages, an upper bound. Neighbours are counted within 0.4 Å of the sum of their covalent radii but not across four-membered rings, and their means are over the atoms. The mean bond length averages each kind of bond's median. The formation energy is from the elements' crystals, in the same build and at the same cutoff but on their own k-meshes, with no correction. The electrons' responses are plain r²SCAN's. ε∞ and the Born charges are by perturbation theory, on a shifted 2×2×2 mesh. The spectrum is the DFT code's, of independent electrons on a 2×2×2 mesh, with the empty bands raised by HSE06's shift. Tauc's line is fitted where α is 100,000 to 400,000 per cm. The index is at 1550 nm, from that spectrum alone. The index leaves out the defects' absorption, below the Tauc gap or under 0.25 eV in r²SCAN. From that cut up to the foot of the range of Tauc's fit, or to 0.2 eV above the cut if that is higher, ε₂ is capped by a curve of Tauc's form, (1 − cut/E)², which is scaled to meet the spectrum there, so that ε₂ falls to zero with no step. That shape is a choice. The cut, and the share of ε₂ that the cap keeps, are the whole glass's. A nearly gapless cell's index can be a fifth from the others'. The gap between a cell's HSE06 levels is left out where its gap at Γ in r²SCAN+rVV10 is under 0.25 eV, as such a cell may have a lower state with spin.", "check_against_measurements": "None of these values has been checked against measurements.", "atoms_in_the_cell": {"Sb": 14, "Te": 86}, "density_g_per_cm3": 5.679, "youngs_modulus_gpa": null, "mean_coordination": 2.32, "mean_bond_length_angstrom": 2.848, "formation_energy_ev_per_atom": 0.076, "refractive_index": 4.698, "tauc_gap_ev": 0.725, "bulk_modulus_gpa": null, "shear_modulus_gpa": null, "hse06_gap_between_levels_at_gamma_ev": null, "failures": ["It gave no response to a field. Its gap in r²SCAN is under 0.25 eV, at Γ or on a 2×2×2 mesh, which is too narrow for a response to a field."], "structure_relaxed_by_dft": {"cubic_cell_side_angstrom": 15.477, "positions_angstrom": {"Sb": [[8.854, 13.592, 8.148], [10.13, 13.61, 15.396], [12.393, 6.265, 11.703], [12.926, 12.005, 2.264], [5.415, 10.764, 14.075], [13.699, 0.964, 2.158], [3.46, 1.273, 8.697], [11.878, 0.686, 8.436], [0.291, 7.538, 13.221], [1.499, 13.453, 10.148], [4.872, 13.958, 0.223], [10.54, 9.32, 4.347], [3.666, 4.985, 6.46], [7.573, 3.114, 3.382]], "Te": [[12.738, 6.867, 6.87], [13.155, 8.135, 14.309], [14.38, 4.838, 7.785], [5.307, 11.042, 9.805], [3.488, 1.355, 5.887], [6.204, 6.941, 3.062], [8.081, 5.372, 11.659], [15.379, 7.015, 10.464], [9.197, 9.469, 11.15], [3.362, 6.584, 1.163], [7.496, 12.334, 11.333], [0.938, 5.399, 5.759], [13.314, 4.372, 0.078], [7.165, 2.937, 12.706], [1.662, 11.581, 0.786], [14.176, 14.747, 4.984], [10.44, 1.307, 12.589], [6.915, 15.388, 14.291], [15.358, 2.93, 3.503], [1.964, 2.645, 0.922], [6.792, 8.314, 14.054], [7.227, 10.501, 6.638], [13.508, 7.201, 4.178], [6.83, 4.84, 6.67], [14.649, 8.108, 1.211], [10.152, 13.469, 12.367], [7.764, 0.448, 2.202], [10.835, 4.097, 6.035], [4.333, 5.127, 10.864], [0.22, 14.392, 14.524], [4.495, 7.563, 7.174], [3.048, 9.495, 15.211], [15.476, 1.518, 5.947], [13.727, 13.936, 11.541], [6.286, 1.38, 6.299], [12.688, 13.52, 8.856], [11.078, 9.94, 1.652], [1.912, 8.558, 6.615], [3.984, 13.81, 8.798], [9.318, 4.752, 8.398], [15.185, 9.518, 9.026], [5.971, 3.843, 15.049], [10.945, 14.283, 6.284], [8.875, 8.447, 7.516], [9.17, 0.711, 9.258], [12.499, 10.98, 5.599], [5.128, 15.281, 2.678], [3.125, 3.637, 13.986], [10.146, 5.803, 13.44], [3.23, 7.8, 11.113], [4.364, 9.801, 3.475], [2.413, 7.827, 3.66], [0.356, 5.56, 0.916], [10.785, 0.872, 15.316], [2.51, 4.316, 9.015], [0.08, 14.384, 2.464], [0.397, 12.336, 7.642], [13.035, 1.134, 11.479], [7.785, 8.379, 1.268], [8.69, 11.458, 4.445], [9.627, 1.871, 4.887], [10.82, 9.843, 8.884], [14.806, 9.727, 4.702], [11.025, 14.001, 2.794], [8.472, 5.902, 4.54], [14.706, 1.56, 14.958], [12.751, 12.622, 14.948], [6.516, 11.756, 0.954], [10.202, 6.17, 1.858], [5.946, 8.502, 10.933], [13.682, 10.555, 11.098], [12.24, 4.481, 2.902], [14.413, 4.604, 12.735], [8.774, 3.922, 0.886], [0.718, 0.794, 9.221], [2.64, 11.925, 3.459], [10.735, 10.775, 13.094], [2.847, 11.255, 6.91], [3.968, 4.08, 2.364], [2.001, 1.858, 11.927], [5.978, 14.704, 11.759], [2.721, 10.928, 11.372], [2.608, 14.918, 13.049], [11.938, 4.298, 9.647], [0.307, 10.522, 12.986], [6.647, 14.031, 6.4]]}}, "notes_on_the_results": {"why_null": "Values of hse06_gap_between_levels_at_gamma_ev that aren't known to be sound are left out. Values of youngs_modulus_gpa, bulk_modulus_gpa and shear_modulus_gpa that aren't known to be sound are left out."}, "run_times": ["melt and quench on a learned NEP in LAMMPS, and an anneal on PET-MAD-S 1.6, of which only 4 hot melts are used here, 6 runs (100 atoms): 999 to 1,417 s each on 4 vCPUs (AMD EPYC).", "r²SCAN+rVV10 dynamics in the DFT code, for one of a quench's four stages, 16 runs (100 atoms): 174 to 280 s each on one H100.", "r²SCAN+rVV10 relaxation, 4 runs (100 atoms): 139 to 681 s each on 8 vCPUs (AMD EPYC, Intel Xeon).", "r²SCAN optical spectrum and HSE06 levels in the DFT code, 4 runs (100 atoms): 153 to 464 s each on 16 vCPUs (AMD EPYC, Intel Xeon).", "r²SCAN+rVV10 elastic constants in the DFT code, with the ions' moves proposed by the learned potential PET-MAD-S 1.6, 4 runs (100 atoms): 257 to 295 s each on 16 vCPUs (AMD EPYC).", "r²SCAN response to a field in the DFT code, 2 runs (100 atoms): 40 s each on one H100.", "r²SCAN+rVV10 force constants in the DFT code, along moves proposed by the learned potential PET-MAD-S 1.6, 2 runs (100 atoms): 194 to 216 s each on 16 vCPUs (Intel Xeon)."]}